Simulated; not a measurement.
{"formula": "K2PuBr4Cl2", "space_group": "C2/m", "property": "effective masses", "method": {"name": "r²SCAN+rVV10 without spin–orbit coupling or phonons, as the bare bands' conductivity masses, averaged over each edge's carriers at 300 K", "program": "The DFT code and BoltzTraP2 26.3.1"}, "notes": ["A carrier's mass is the harmonic mean over directions.", "The distance to the next band is the least at one k-point, among the states within 0.1 eV of the edge.", "A density-of-states mass is that of one band with both spins which would hold as many carriers.", "The moments are held in their order, which a real crystal may have lost at 300 K. Another order, even of nearly the same energy, can halve or double a heavy mass.", "Values are capped at 50 mₑ. A heavier mass is only rough, and the interpolation's noise can make it far too light.", "In reality an actinide's 5f bands are much changed by spin–orbit coupling and by correlation, which are left out, so the figures for any edge that is made of them are only a rough guide.", "Coordinates of k are in the reciprocal axes of the conventional cell.", "The remaining notes are on the crystal's structure and ground state.", "A partly filled 5f shell has several states in r²SCAN, and a calculation can end in one that is up to 0.1 eV per atom above the lowest, with another gap and another ranking of the magnetic orders.", "r²SCAN puts the filled 5f levels of plutonium too high and the empty ones too low, so the real gap may be much wider than r²SCAN's, as it was by 1.5 to 2 eV in our tests of three dioxides.", "r²SCAN+rVV10 can choose the wrong magnetic order, or give one to a crystal that really has none."], "caution": "Some of these results are doubtful; see the notes after them.", "values": {"electron_mass_mₑ": 20, "electron_masses_by_direction_mₑ": {"at 2° from c": 8.4, "along b": 48, "at 2° from the normal to the bc plane": "over 50"}, "electron_density_of_states_mass_mₑ": 10, "effective_density_of_conduction_states_at_300_K_per_cm3": 7.9e+20, "conduction_bottom_at": "zone-boundary point k = (1, 0, −0.5)", "distance_to_the_next_conduction_band_of_its_spin_eV": 0.15, "distance_to_the_conduction_bottom_of_the_other_spin_eV": 1.1, "hole_mass_mₑ": 4.1, "hole_masses_by_direction_mₑ": {"at 5° from c": 1.7, "along b": 12, "at 5° from the normal to the bc plane": 16}, "hole_density_of_states_mass_mₑ": 5.6, "effective_density_of_valence_states_at_300_K_per_cm3": 3.3e+20, "valence_top_at": "near k = (0, 0.31, 0)", "distance_to_the_next_valence_band_of_its_spin_eV": 0.07, "distance_to_the_valence_top_of_the_other_spin_eV": 0.34}, "structure": {"cell": {"a": 12.781, "b": 7.463, "c": 7.708, "beta": 128.03}, "sites": [["K", "4i", 0.2474, 0, 0.759], ["Pu", "2a", 0, 0, 0], ["Br", "8j", 0.0436, 0.2548, 0.2962], ["Cl", "4i", 0.2471, 0, 0.1623]], "relaxed_in": "r²SCAN+rVV10", "starting_structure": "a calculated one from the Alexandria database"}, "ground_state": {"method": "r²SCAN+rVV10", "program": "dft", "energy_above_hull_meV_per_atom": 13, "magnetic_order": "ferromagnetic", "kind_of_order_is_decided_in_this_method": false}, "notes_on_the_results": {"notes": ["Electrons, whose edge lies at the zone-boundary point k = (1, 0, −0.5): 8.39 mₑ at 2° from c, 47.5 along b and 140 at 2° from the normal to the bc plane, with a harmonic mean of 20.3. Their density-of-states mass, that of one band with both spins which would hold as many carriers as all their valleys do, is 9.98 mₑ. At the edge's own wavevector, the next band of its spin lies 0.48 eV higher. Among the states within 0.1 eV of the edge, that vertical distance falls to about 0.15 eV. The other spin's edge lies about 1.10 eV higher.", "HSE06 puts the conduction bottom at zone-boundary point k = (0, 0, 0.5), so the electrons' masses may differ from these.", "HSE06 puts the valence top at Γ, so the holes' masses may differ from these.", "The gap of these bands, 1.02 eV, is well under HSE06's, 2.25, so their edges may be other states than the real ones, or have other shapes.", "The remaining notes are on the crystal's structure and ground state.", "The ground state's moments on plutonium are the spins alone, without the orbital moments that spin–orbit coupling brings. The real moments on plutonium, and their order, may be quite different, or they may vanish.", "The magnetic order is undecided, since the lowest states are too close to rank with confidence. The spins lie 7.3 Å or more apart and hardly couple, so they would be paramagnetic at all but the lowest temperatures.", "The gap depends on the order: in r²SCAN+rVV10 and on the same k-points, another state, with opposed spins and no net moment, has a gap that is 0.11 eV wider."], "on_the_method": {"known_error": "We have no test on magnets or on bands as narrow as its electrons' and holes', whose masses depend strongly on the functional, and whose real carriers often hop as small polarons."}}, "run_times": {"this_property": ["r²SCAN+rVV10 single point with band energies, 6 runs (9 atoms, 128 k-points, spin-polarised): from 42 s (bands at 57 k-points) to 1.8 min (bands at 296 k-points) on 16 vCPUs (Intel Xeon), summing to 7.7 min.", "BoltzTraP2, band interpolation and Boltzmann transport (9 atoms, 8 bands, 574 irreducible k-points): 9 s on 4 vCPUs (Intel Xeon).", "Together these used 2.1 vCPU-hours."]}}